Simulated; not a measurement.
{"formula": "Ra2CaReO6", "space_group": "Fm-3m", "property": "optical response and colour of a metal", "method": {"name": "r²SCAN", "program": "dft", "known_error": "In our tests on 21 metals, its reflectance near 633 nm missed the measured one by 4 percentage points in the median, but by 19 to 28 in copper, TiN and AuAl₂, and in an earlier test by 38 in VN."}, "notes": ["The spectrum is that of independent particles, without local fields or spin–orbit coupling. The free electrons' damping isn't calculated, but taken as 0.1 eV. The transitions between bands are smeared by 0.1 eV, and their lifetimes, which would smooth peaks and dips, are left out.", "A reflectance is a flat surface's at normal incidence, and the colour is that of its mirror reflection in daylight. They and ε are means over polarisations. The film is free-standing and has that mean ε, and the sunlight is AM1.5G. The sphere is far smaller than the wavelength, and a value for a range is a mean over photon energy.", "These are the figures of the magnetic order that is given, and can change much with that order. The plasma energy and colour can be far off if the moments are false.", "The lowest plasmon is taken as the first energy at which ε₁ rises through zero with an ε₂ under 2, or under 5 if that zero is sharp. The strongest peak of energy loss can lie far higher.", "The remaining notes are on the crystal's structure and ground state.", "Nearly all the compounds of Ra from which the hull is built are copies of like elements' compounds, so a missing competing phase is likelier than usual.", "Without a U, r²SCAN can turn an insulating oxide or halide with moments into a metal.", "The magnetic orders were compared without spin–orbit coupling, which is strong on Re, and can change which is lowest.", "r²SCAN can give a metal moments that are too large, or that the real one lacks, and can choose the wrong order."], "caution": "The crystal's structure or ground state is in some doubt; see the notes after the results.", "values": {"unscreened_plasma_energy_of_free_electrons_eV": 1.29, "lowest_plasmon_eV": 0.93, "interband_onset_eV": null, "width_of_clear_window_above_plasmon_eV": 2.23, "reflectance_percent": {"450 nm": 17, "550 nm": 14, "633 nm": 12, "650 nm": 12}, "permittivity_at_633_nm": {"ε1": 4.3, "ε2": 0.02}, "interband_ε2": {"0.5 eV": 2.1, "0.75 eV": 0.26, "1 eV": 0.02, "1.25 eV": 0.0, "1.5 eV": 0.0, "2 eV": 0.0, "3 eV": 0.48, "5 eV": 2.8}, "colour_CIELAB": {"L*": 44, "a*": 0, "b*": -8, "C*": 8}, "sunlight_absorbed_by_an_opaque_piece_percent": 81, "daylight_through_a_10_nm_film_percent": 95, "absorption_of_a_small_sphere_in_water_um2_per_um3": {"400 to 700 nm": 0.32, "700 to 1350 nm": 0.44}, "mean_interband_ε2_from_800_to_2500_nm": 0.24}, "structure": {"cell": {"a": 8.472}, "sites": [["Ra", "8c", 0.25, 0.25, 0.25], ["Ca", "4a", 0, 0, 0], ["Re", "4b", 0.5, 0.5, 0.5], ["O", "24e", 0.2728, 0, 0]], "relaxed_in": "r²SCAN", "starting_structure": "a guess, made by putting other elements into another crystal's structure, with its cell estimated from like compounds, by learned potentials and a fit to DFT's volumes"}, "ground_state": {"method": "r²SCAN", "program": "dft", "energy_above_hull_meV_per_atom": 0, "magnetic_order": "ferromagnetic"}, "notes_on_the_results": {"notes": ["With the transitions between bands, the lowest plasmon lies at 0.93 eV, where the mean ε₁ rises through zero and ε₂, with the free electrons' part, is 0.26.", "Up to 8 eV, the mean ε₂ of the transitions between bands has a local peak of 5.8 at 4.3 eV. It is already over 1 at 0.3 eV, the lowest energy that is looked at, so no onset is given. But it falls under 1 higher up. Counting only energies below 5 eV, it stays there longest from 0.59 eV, and that stretch ends at 3.16 eV. It stays under 1 from the plasmon up to 3.16 eV, which is a clear window of 2.23 eV.", "Between 0.5 and 5 eV, a small sphere of it in water absorbs with its most prominent peak at 0.72 eV, where its cross-section for each volume is 101 μm² per μm³ and ε is −3.5 + 0.76i. The sphere's plasmon needs ε₁ near −3.5 and a small ε₂.", "The remaining notes are on the crystal's structure and ground state.", "The Re ions lie on a symmetry axis and, by a rough count from the net moment, may have their d level partly filled. Uniform strains that split it led to no clearly lower state, but no run started from a Jahn–Teller distortion that alternates from ion to ion. So r²SCAN could have missed a gap that needs such a distortion, or an order of the orbitals or charges."]}, "run_times": {"this_property": ["r²SCAN single point with independent-particle optics (10 atoms, 864 k-points, 67 empty bands, k·p interpolation between the k-points, spin-polarised): 61 min on 4 vCPUs (Intel Xeon)."]}}